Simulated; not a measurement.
{"material": "amorphous Al₇₀Si₂₄Ti₆ oxide", "family": "silicate, aluminate and oxynitride glasses", "design": {"Al": 70, "Mg": 0, "Sr": 0, "La": 0, "Y": 0, "Sc": 0, "Ta": 0, "Ti": 6, "nitrogen": 0}, "nominal_atomic_percent": {"Al": 26.41, "Si": 9.06, "Ti": 2.26, "O": 62.26}, "method": "A learned potential (a NEP fitted to r²SCAN) cooled 16 melts of about 401 atoms from 3416 K at 7 K/ps in LAMMPS. Anions were kept from pairing in the melts, and any percentage of N in the name is of the anions. The densities and neighbours are the potential's, at 300 K, over the 16 that stayed amorphous. The mean coordination counts the anions around a cation, which lie within 2.4 Å of Al, 2.1 Å of Si and 2.55 Å of Ti. The neighbours are counted in the same way. The rest are means over small cells, which the potential quenched faster. r²SCAN in the DFT code relaxed the atoms without spin, in a cell whose volume the potential had set, and HSE06 was run on the result. A gap lies between a cell's highest filled and lowest empty levels at Γ, so tail and defect states count. The formation energy is from the elements' crystals and O₂ and N₂ molecules, with no correction. The quench is many orders of magnitude faster than any real melt's, and the glass has no hydrogen or pores, so a deposited film may be denser or lighter. This composition may crystallise or unmix when it is really melted.", "check_against_measurements": {"summary": "This method's density was compared with 56 measurements on bulk silicate, aluminate and oxynitride glasses, of which 23 were new after the potential's last refit. It was 4% low on average and 11% low at worst, in the only glass with Ta, and a change between two glasses was off by 3.7% (root mean square). Only one glass had Ti, and every one with nitrogen also had Mg, Sr, Sc, Y or La. The number density is the same quantity over the known mean mass, so it has the same errors. No deposited film was compared, and nor was any gap, formation energy or coordination number.", "properties": {"density": {"bar": "met", "least_change_taken_as_resolved": "8%"}, "number density": {"bar": "met", "least_change_taken_as_resolved": "8%"}}}, "density_g_per_cm3": {"mean": 2.767, "standard_error": 0.017}, "atoms_per_nm3": {"mean": 80.434, "standard_error": 0.5}, "mean_coordination": {"mean": 4.37, "standard_error": 0.015}, "formation_energy_ev_per_atom": {"mean": -3.063, "standard_error": 0.01}, "r2scan_gap_ev": {"mean": 3.365, "standard_error": 0.238}, "hse06_gap_ev": {"mean": 4.746, "standard_error": 0.233}, "each_glass_density_g_per_cm3": [2.72, 2.723, 2.765, 2.702, 2.809, 2.887, 2.643, 2.735, 2.789, 2.759, 2.679, 2.756, 2.763, 2.812, 2.852, 2.874], "neighbours": {"Al": {"O": {"number": 4.436, "distance_angstrom": 1.824}}, "Si": {"O": {"number": 4.012, "distance_angstrom": 1.634}}, "Ti": {"O": {"number": 5.034, "distance_angstrom": 1.945}}}, "small_cells": {"asked": 6, "relaxed": 6, "with_hse06": 6, "whose_relaxation_ended_early": 0, "with_crystalline_order": 0}, "run_times": ["a learned potential's quench at 7 K/ps in LAMMPS, 4 melts to a run, 4 runs (400 to 403 atoms): 4,121 to 5,022 s each on 4 vCPUs (AMD EPYC).", "a learned potential's quench of 6 small cells in LAMMPS (82 atoms): 229 s on 4 vCPUs (AMD EPYC).", "r²SCAN relaxation, 6 runs (77 to 82 atoms): 17 to 44 s each on 16 vCPUs (AMD EPYC, Intel Xeon).", "r²SCAN single point, 6 runs (77 to 82 atoms): 5 to 7 s each on 16 vCPUs (AMD EPYC).", "HSE06 single point, 6 runs (77 to 82 atoms): 12 to 38 s each on 16 vCPUs (AMD EPYC, Intel Xeon)."]}